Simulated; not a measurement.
{"formula": "Y2Ni2Sn", "space_group": "Immm", "property": "Bader charges", "method": {"name": "r²SCAN, with Bader's analysis of the density", "program": "our DFT code", "known_error": "In our tests on over 100 crystals, our DFT code's and VASP's mean charges of an element differed by 0.01 e in the median, and by about 0.3 e at most, in perchlorates, where our DFT code's match a calculation with all the electrons."}, "notes": ["A Bader charge is not an oxidation state: in a salt it's usually smaller, and in an alloy it also counts how the atoms share the space.", "Our own script averages the atoms' charges, and gives any maximum of the density on a bond between two like atoms of a non-metal or metalloid to those atoms.", "Electrons between the atoms, as in an electride, count as an atom's unless the density has a maximum there.", "The values leave out spin–orbit coupling."], "structure": {"cell": {"a": 4.267, "b": 5.593, "c": 8.313}, "sites": [["Y", "4i", 0, 0, 0.2972], ["Ni", "4g", 0, 0.2881, 0], ["Sn", "2b", 0, 0.5, 0.5]], "relaxed_in": "r²SCAN", "starting_structure": "a calculated one from the Materials Project"}, "values": {"mean_charges_e": {"Y": 1.57, "Ni": -1.06, "Sn": -1.02}, "mean_basin_volumes_Å3": {"Y": 16.1, "Ni": 19.5, "Sn": 28.0}}, "ground_state": {"method": "r²SCAN", "program": "our DFT code", "energy_above_hull_meV_per_atom": 19, "magnetic_order": "none"}, "run_times": {"this_property": ["Our DFT code, r²SCAN single point with Bader charges (5 atoms, 864 k-points): 23 s on 4 vCPUs (Intel Xeon)."]}}